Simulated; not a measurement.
{"formula": "Li2HfSe2S", "space_group": "Immm", "property": "Bader charges", "method": {"name": "r²SCAN, with Bader's analysis of the density", "program": "our DFT code", "known_error": "In our tests on over 100 crystals, our DFT code's and VASP's mean charges of an element differed by 0.01 e in the median, and by about 0.3 e at most, in perchlorates, where our DFT code's match a calculation with all the electrons."}, "notes": ["A Bader charge is not an oxidation state: in a salt it's usually smaller, and in an alloy it also counts how the atoms share the space.", "Our own script averages the atoms' charges, and gives any maximum of the density on a bond between two like atoms of a non-metal or metalloid to those atoms.", "The values leave out spin–orbit coupling.", "The remaining notes are on the crystal's structure and ground state.", "The gap in r²SCAN is typically 20 to 30% too narrow, by our tests.", "With spin–orbit coupling a gap in r²SCAN is usually too narrow, so it needn't be nearer the real one than the gap without."], "values": {"mean_charges_e": {"Li": 0.9, "Hf": 2.18, "Se": -1.28, "S": -1.43}, "mean_basin_volumes_Å3": {"Li": 3.7, "Hf": 12.9, "Se": 33.6, "S": 29.2}}, "structure": {"cell": {"a": 3.795, "b": 5.167, "c": 11.915}, "sites": [["Li", "4i", 0, 0, 0.3557], ["Hf", "2a", 0, 0, 0], ["Se", "4j", 0.5, 0, 0.1573], ["S", "2d", 0.5, 0, 0.5]], "relaxed_in": "r²SCAN", "starting_structure": "a calculated one, made by putting other elements into a structure from the Materials Project or the Crystallography Open Database and relaxing it with the learned potential PET-OMat"}, "ground_state": {"method": "r²SCAN", "program": "our DFT code", "energy_above_hull_meV_per_atom": 32, "magnetic_order": "none"}, "notes_on_the_results": {"notes": ["The remaining notes are on the crystal's structure and ground state.", "The crystal's relaxation began in space group C2/m with 6 atoms in the primitive cell, and ended within 0.03 Å of the higher symmetry of space group Immm."]}, "run_times": {"this_property": ["Our DFT code, r²SCAN single point with Bader charges (6 atoms, 320 k-points): 11 s on 4 vCPUs (Intel Xeon)."]}}